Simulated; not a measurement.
{"formula": "Sc4Pt2Cu", "space_group": "R-3m", "property": "Bader charges", "method": {"name": "r²SCAN, with Bader's analysis of the density", "program": "our DFT code", "known_error": "In our tests on over 100 crystals, our DFT code's and VASP's mean charges of an element differed by 0.01 e in the median, and by about 0.3 e at most, in perchlorates, where our DFT code's match a calculation with all the electrons."}, "notes": ["A Bader charge is not an oxidation state: in a salt it's usually smaller, and in an alloy it also counts how the atoms share the space.", "Our own script averages the atoms' charges, and gives any maximum of the density on a bond between two like atoms of a non-metal or metalloid to those atoms.", "Electrons between the atoms, as in an electride, count as an atom's unless the density has a maximum there.", "The values leave out spin–orbit coupling."], "structure": {"cell": {"a": 4.589, "c": 22.218}, "sites": [["Sc", "6c", 0, 0, 0.1269], ["Sc", "6c", 0, 0, 0.3776], ["Pt", "6c", 0, 0, 0.2518], ["Cu", "3a", 0, 0, 0]], "relaxed_in": "r²SCAN", "starting_structure": "a calculated one from the Alexandria database"}, "values": {"mean_charges_e": {"Sc": 1.56, "Pt": -2.67, "Cu": -0.92}, "mean_basin_volumes_Å3": {"Sc": 11.7, "Pt": 34.9, "Cu": 18.6}}, "ground_state": {"method": "r²SCAN", "program": "our DFT code", "energy_above_hull_meV_per_atom": 35, "magnetic_order": "none"}, "run_times": {"this_property": ["Our DFT code, r²SCAN single point with Bader charges (7 atoms, 864 k-points): 21 s on 4 vCPUs (AMD EPYC)."]}}